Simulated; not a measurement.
{"formula": "Cs2NaNpBr6", "space_group": "Fm-3m", "property": "magnetic ground state among collinear orders", "method": {"name": "r²SCAN+rVV10", "program": "dft", "known_error": "On compounds of Ce, Yb and the actinides in our tests, it told rightly whether a magnet has a net moment or is an antiferromagnet in 29 of 41, and gave moments to 30 of 43 that have no magnetic order."}, "notes": ["The moments are spins alone, and a site's is that within a sphere whose radius is about 0.4 of its atom's shortest bond.", "The values with spin–orbit coupling rest on a further run, with no atom moved and the spins started along c. All the others leave it out. A small change in an actinide's spin doesn't show that the coupling matters little.", "A partly filled 5f shell has several states in r²SCAN, and a calculation can end in one that is up to 0.1 eV per atom above the lowest, with another gap and another ranking of the magnetic orders.", "The moments on neptunium are the spins alone, without the orbital moment, which opposes the spin and is usually as large or larger. The real moments on neptunium, and their order, may be quite different, or they may vanish.", "r²SCAN puts the filled 5f levels of neptunium too high and the empty ones too low, so the real gap may be much wider than r²SCAN's, as it was by 1.5 to 2 eV in our tests of three dioxides.", "With spin–orbit coupling a gap in r²SCAN+rVV10 is usually too narrow, so it needn't be nearer the real one than the gap without."], "caution": "Some of these results are doubtful; see the notes after them.", "structure": {"cell": {"a": 11.389}, "sites": [["Cs", "8c", 0.25, 0.25, 0.25], ["Na", "4a", 0, 0, 0], ["Np", "4b", 0.5, 0.5, 0.5], ["Br", "24e", 0.2488, 0, 0]], "relaxed_in": "r²SCAN+rVV10", "starting_structure": "a calculated one from the Open Quantum Materials Database"}, "values": {"magnetic_order": "ferromagnetic", "kind_of_order_is_decided_in_this_method": false, "net_moment_μB_per_formula_unit": 4.0, "magnetisation_T": 0.13, "site_moments_μB": {"Np": 3.73}, "with_spin_orbit": {"sizes_of_spin_moments_μB": {"Np": 3.61}, "net_spin_moment_μB_per_formula_unit": 3.88}, "without_it_on_the_same_k_points": {"sizes_of_spin_moments_μB": {"Np": 3.73}, "net_spin_moment_μB_per_formula_unit": 4.0}, "list_of_orders_from_another_structure_or_filling": [{"order": "spins opposed in half of the Np–Np pairs at 8.03 Å", "energy_meV_per_magnetic_atom": -668}, {"order": "spins opposed in 2/3 of the Np–Np pairs at 8.03 Å", "energy_meV_per_magnetic_atom": 0.0}, {"order": "parallel spins", "energy_meV_per_magnetic_atom": 0}]}, "ground_state": {"method": "r²SCAN+rVV10", "program": "dft", "energy_above_hull_meV_per_atom": 17}, "notes_on_the_results": {"notes": ["By their coarse meshes of k-points, the list's energies can be several meV off.", "The magnetic order is undecided, since the lowest states are too close to rank with confidence. One of them has opposed spins and no net moment, and the values are for another.", "This is the lowest state found from three collinear starts. The list's distances and energies, per Np, are from rougher runs with fewer k-points, on the structure to which parallel spins first relaxed. With the two compared states relaxed and with the full k-points, the best other state lies 0.1 meV per Np higher.", "Parallel spins gain 680 meV per Np by a distortion that changes the crystal's symmetry, to which an opposed order led, and the comparison allows for that. Much of that gain may come from another filling of the f orbitals, and not from the atoms' moves.", "A distortion to a lower symmetry strains the crystal by up to 0.9% and shifts atoms by up to 0.02 Å, which is averaged out in the structure that is given.", "The list is from before parallel spins gained 680 meV per Np, so its differences hold much of that gain, and aren't couplings of the spins."]}}